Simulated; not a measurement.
{"formula": "Cu2InSi", "space_group": "P2_1/m", "property": "optical response and colour of a metal", "method": {"name": "r²SCAN", "program": "dft", "known_error": "In our tests on 21 metals, its reflectance near 633 nm missed the measured one by 4 percentage points in the median, but by 19 to 28 in copper, TiN and AuAl₂, and in an earlier test by 38 in VN."}, "notes": ["The spectrum is that of independent particles, without local fields or spin–orbit coupling. The free electrons' damping isn't calculated, but taken as 0.1 eV. The transitions between bands are smeared by 0.1 eV, and their lifetimes, which would smooth peaks and dips, are left out.", "A reflectance is a flat surface's at normal incidence, and the colour is that of its mirror reflection in daylight. They and ε are means over polarisations. The film is free-standing and has that mean ε, and the sunlight is AM1.5G. The sphere is far smaller than the wavelength, and a value for a range is a mean over photon energy.", "r²SCAN puts the filled d bands of Cu too high, so any transitions from them begin too low, in a true metal by some tenths of an eV.", "The lowest plasmon is taken as the first energy at which ε₁ rises through zero with an ε₂ under 2, or under 5 if that zero is sharp. The strongest peak of energy loss can lie far higher. Over 8 eV ε₁ often grazes zero, so the plasmon can be many eV wide, and another zero could have counted. Its energy hasn't been tested against measurement."], "structure": {"cell": {"a": 4.034, "b": 4.945, "c": 6.351, "beta": 98.59}, "sites": [["Cu", "4f", 0.1974, 0.0042, 0.1947], ["In", "2e", 0.2504, 0.25, 0.5906], ["Si", "2e", 0.6721, 0.25, 0.1045]], "relaxed_in": "r²SCAN", "starting_structure": "a calculated one from the Alexandria database"}, "values": {"unscreened_plasma_energy_of_free_electrons_eV": 6.45, "least_unscreened_plasma_energy_over_polarisations_eV": 6.02, "polarisation_of_plasmon_and_onset": "in the direction in which the crystal conducts best", "lowest_plasmon_eV": 14.02, "interband_onset_eV": null, "reflectance_percent": {"450 nm": 68, "550 nm": 65, "633 nm": 67, "650 nm": 68}, "permittivity_at_633_nm": {"ε1": -12, "ε2": 25}, "interband_ε2": {"0.5 eV": 71, "0.75 eV": 49, "1 eV": 41, "1.25 eV": 36, "1.5 eV": 34, "2 eV": 24, "3 eV": 14, "5 eV": 6.2}, "plasmonic_quality_−ε1/ε2_at_633_nm": 0.48, "colour_CIELAB": {"L*": 85, "a*": 1, "b*": -2, "C*": 2}, "sunlight_absorbed_by_an_opaque_piece_percent": 29, "daylight_through_a_10_nm_film_percent": 16, "width_of_hyperbolic_range_eV": 0.0, "absorption_of_a_small_sphere_in_water_um2_per_um3": {"400 to 700 nm": 11, "700 to 1350 nm": 3.6}, "mean_interband_ε2_from_800_to_2500_nm": 43}, "ground_state": {"method": "r²SCAN", "program": "dft", "energy_above_hull_meV_per_atom": 90, "magnetic_order": "none"}, "notes_on_the_results": {"notes": ["The free electrons' plasma energy is 6.45 eV (7.0 nearly perpendicular to the bc plane, 6.3 at 5° from c and 6.0 along b). The plasmon is given for light polarised in the direction in which the crystal conducts best. With the transitions between bands, the lowest plasmon lies at 14.02 eV, where that polarisation's ε₁ rises through zero and ε₂, with the free electrons' part, is 0.72.", "For light polarised in the direction in which the crystal conducts best, the ε₂ of the transitions between bands is already over 1 at 0.3 eV, the lowest energy that is looked at, so no onset is given. A clear window, in which it stays under 1 just above the plasmon, is looked for only where the plasmon lies under 5 eV.", "At 633 nm, by axis, ε is −23 + 25i at 36° from c, −8.8 + 29i along b and −5.2 + 22i at 28° from a. Depending on the polarisation, the reflectance runs from 61 to 75%, a contrast of 15 points by the unrounded values.", "The absorption of a small sphere of it in water has no strong, clear peak between 0.5 and 5 eV, but rises to 83 μm² per μm³ by 5 eV. The sphere's plasmon needs ε₁ near −3.5 and a small ε₂."]}, "run_times": {"this_property": ["r²SCAN single point with independent-particle optics (8 atoms, 528 k-points, 97 bands, k·p interpolation between the k-points): 2.7 min on 4 vCPUs (Intel Xeon)."]}}